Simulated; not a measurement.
{"formula": "BaTiS3", "space_group": "Pnma", "property": "refractive index and optical absorption", "method": {"name": "r²SCAN by independent particles, moved to HSE06's gap, without excitons, local fields, phonons or spin–orbit coupling", "program": "dft", "known_error": "In our tests on 54 crystals with direct gaps over 1.2 eV, it missed the refractive index measured below the gap by 3% on average, while Abbe numbers were about a quarter too high, and absorption near the edge was often only half the measured."}, "caution": "Some of these results are doubtful; see the notes after them.", "structure": {"cell": {"a": 6.794, "b": 9.611, "c": 6.859}, "sites": [["Ba", "4c", 0.0149, 0.25, 0.4982], ["Ti", "4a", 0, 0, 0], ["S", "4c", 0.001, 0.25, 0.9577], ["S", "8d", 0.2339, 0.522, 0.7349]], "relaxed_in": "r²SCAN", "starting_structure": "a calculated one from the Alexandria database"}, "values": {"refractive_index_at_long_wavelengths": 3.73, "electronic_permittivity": 13.9, "refractive_index_at_589_nm": 3.87, "refractive_index_at_589_nm_by_polarisation": {"along a": 3.85, "along b": 3.91, "along c": 3.84}, "birefringence_at_long_wavelengths": 0.022, "birefringence_at_589_nm": 0.072, "abbe_number": null, "onset_of_direct_absorption_at_1_per_μm_eV": 0.83, "onset_above_band_gap_eV": 0.13, "onset_of_direct_absorption_at_10_per_μm_eV": 1.18, "direct_absorption_at_589_nm_per_μm": 30, "efficiency_of_an_ideal_solar_cell_0.5_μm_thick_by_direct_absorption_percent": 20.9}, "measured": ["Measured on BaTiS3 (P63/mmc): refractive index 2.61 (in the basal plane, polarised FTIR with ellipsometry).", "Measured on BaTiS3 (P63/mmc): refractive index 3.37 (along c, polarised FTIR with ellipsometry).", "Measured on BaTiS3 (phase not stated): size of the birefringence 0.76 (single crystal, largest value reported).", "Measured on BaTiS3 (hexagonal, P63cm): size of the birefringence 0.76 (single crystal, maximum value)."], "ground_state": {"method": "r²SCAN", "program": "dft", "energy_above_hull_meV_per_atom": 54, "magnetic_order": "none"}, "notes_on_the_results": {"notes": ["Every transition is moved up by 0.45 eV, which makes the least direct gap 0.74 eV, as in HSE06. The band gap in HSE06 is 0.70 eV, and without phonons nothing is absorbed between the two.", "The transition across r²SCAN's least direct gap, at Γ, is forbidden or nearly so: its Kane energy 2|p|²/m is under 0.01 eV. The first transition at that point whose mean Kane energy is 1 eV or more lies 0.14 eV higher.", "The polarisations' onsets lie close together: their spread, from where one reaches 1 per μm to where all do, is 0.05 eV.", "Up to 8 eV, the mean ε₂, smoothed by 0.1 eV, has peaks of 12 at 1.5 eV, 21 at 2.6 eV, 4.8 at 5.4 eV and 6.7 at 6.1 eV.", "Light of 589 nm lies above the direct gap, so the index there is the real part of a complex one, which we haven't tested and which can change fast with the wavelength. The mean index rises by 0.2667 from 656 to 486 nm, for an Abbe number of 10.8, which doesn't count, since the crystal absorbs at or near those wavelengths.", "Sunlight (AM1.5G) offers 60.7 mA/cm² above the band gap of 0.70 eV, of which a film 500 nm thick on a mirror, with no reflection at its front, absorbs 53.7. With only the radiative loss of a perfect absorber with that gap, a film's efficiency would be 20.9%. That is as uncertain as the absorption near the edge.", "The shift exceeds the gap that it corrects, so the strength of the absorption near the edge is uncertain.", "The onsets share the error of HSE06's gap. In our tests on 27 semiconductors to which it gave under 1 eV, HSE06 missed the measured gap by 0.2 eV on average.", "The remaining notes are on the crystal's structure and ground state.", "The crystal lies 54 meV per atom above another structure of this formula, one from Alexandria in space group Cc.", "Another structure of this formula, one from the Materials Project in space group P6_3/mmc, lies 40 meV per atom below the crystal.", "In r²SCAN, a gap as narrow as this crystal's is often half the real one, or less."]}, "run_times": {"this_property": ["HSE06 single point with band energies, 2 runs (20 atoms, 32 k-points, bands at 4 k-points): 29 to 32 s each on 32 vCPUs (Intel Xeon).", "HSE06 single point (20 atoms, 32 k-points): 21 s on 32 vCPUs (Intel Xeon).", "r²SCAN single point with independent-particle optics (20 atoms, 72 k-points, 36-point k-mesh for the optics, 204 bands, k·p interpolation between the k-points): 2.8 min on 4 vCPUs (Intel Xeon).", "r²SCAN single point with independent-particle optics (20 atoms, 72 k-points, 1 k-point for the optics, 65 empty bands): 66 s on 4 vCPUs (Intel Xeon).", "Together these used 59 vCPU-minutes."]}}